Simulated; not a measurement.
{"formula": "Sc4HfGa5", "space_group": "P4/mmm", "property": "plasma frequency and Fermi velocity", "method": {"name": "r²SCAN", "program": "The DFT code and BoltzTraP2 26.3.1", "known_error": "In our tests on 28 metals, its plasma frequencies missed the measured ones by 13% in the median and were mostly too high, most of all in the magnets Fe and FeSn, at 1.7 and 2.6 times the measured."}, "notes": ["BoltzTraP2 interpolated the bands from 765 irreducible k-points. The sums over the Fermi surface are at 300 K, without spin–orbit coupling. The plasma frequency is Drude's, unscreened. All electrons are taken to have one mean free path λ, which isn't calculated. Correlations that make electrons heavier are left out.", "These are the figures of the magnetic order that is given, and can change much with that order."], "caution": "The crystal's structure or ground state is in some doubt; see the notes after the results.", "structure": {"cell": {"a": 3.043, "c": 19.925}, "sites": [["Sc", "2g", 0, 0, 0.1991], ["Sc", "2g", 0, 0, 0.4], ["Hf", "1a", 0, 0, 0], ["Ga", "1d", 0.5, 0.5, 0.5], ["Ga", "2h", 0.5, 0.5, 0.0992], ["Ga", "2h", 0.5, 0.5, 0.2999]], "relaxed_in": "r²SCAN", "starting_structure": "a calculated one from the Alexandria database"}, "values": {"plasma_frequency_eV": 4.33, "rms_fermi_velocity_1e5_m_per_s": 4.71, "resistivity_times_mean_free_path_1e-16_ohm_m2": 14.6, "lowest_plasma_frequency_eV": 3.32, "highest_plasma_frequency_eV": 4.75, "resistivity_times_mean_free_path_along_best_axis_1e-16_ohm_m2": 12.0, "resistivity_times_mean_free_path_along_worst_axis_1e-16_ohm_m2": 25.6}, "ground_state": {"method": "r²SCAN", "program": "dft", "energy_above_hull_meV_per_atom": 72, "magnetic_order": "antiferromagnetic", "kind_of_order_is_decided_in_this_method": false}, "notes_on_the_results": {"notes": ["The plasma frequency is 4.75 eV in the ab plane and 3.32 along c, with a root mean square of 4.33. On their own k-mesh, these sums have 0.59 states per eV and atom at the Fermi level.", "The resistivity times λ is 12.0 × 10⁻¹⁶ Ω m² in the ab plane and 25.6 along c, with a harmonic mean of 14.6.", "The remaining notes are on the crystal's structure and ground state.", "The magnetic order is undecided, since the lowest states are too close to rank with confidence. DFT often gives a metal weak moments that the real one lacks, so this one's may not be real."]}, "run_times": {"this_property": ["r²SCAN single point with band energies, 7 runs (10 atoms, 512 k-points, spin-polarised): from 25 s (bands at 63 k-points) to 67 s (bands at 765 k-points) on 16 vCPUs (AMD EPYC), summing to 5.7 min.", "BoltzTraP2, band interpolation and Boltzmann transport, 4 runs (10 atoms): from 14 s (14 bands, 63 irreducible k-points) to 19 s (16 bands, 306 irreducible k-points) on 4 vCPUs (AMD EPYC), summing to 67 s.", "Together these used 95 vCPU-minutes."]}}